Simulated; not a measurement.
{"formula": "Mg3RuRh2Sn3", "space_group": "P-62m", "property": "electric field gradients and quadrupole couplings", "method": {"name": "r²SCAN", "program": "dft", "known_error": "In our tests on 74 crystals, 83 quadrupole couplings of various elements lay typically 10% from the measured ones, and within 25% four times in five, though small ones can be far off."}, "notes": ["The gradients are for atoms at rest. Vzz is the tensor's principal value of largest size. A coupling is the size of eQVzz/h, for the isotope's tabulated quadrupole moment Q (Stone, IAEA, INDC(NDS)-0833, 2021).", "Spin–orbit coupling is left out, which can move the gradients at and beside Sn. In our tests it moved some heavy elements' by next to nothing, and Bi's in Bi₂Se₃ by over half."], "caution": "Some of these results are doubtful; see the notes after them.", "structure": {"cell": {"a": 7.539, "c": 3.271}, "sites": [["Mg", "3f", 0.3845, 0, 0], ["Ru", "1a", 0, 0, 0], ["Rh", "2d", "1/3", "2/3", 0.5], ["Sn", "3g", 0.7142, 0, 0.5]], "relaxed_in": "r²SCAN", "starting_structure": "a calculated one from the Alexandria database"}, "values": {"sites": {"Mg": {"Vzz_1e21_V_per_m2": -0.68, "asymmetry": 0.63, "Vzz_axis": "at right angles to c", "isotope": "25Mg", "quadrupole_coupling_size_MHz": 3.28, "highest_NQR_line_MHz": 0.922}, "Ru": {"Vzz_1e21_V_per_m2": 9.33, "asymmetry": 0.0, "isotope": "101Ru", "quadrupole_coupling_size_MHz": 104, "highest_NQR_line_MHz": 31.1}, "Rh": {"Vzz_1e21_V_per_m2": 3.01, "asymmetry": 0.0}, "Sn": {"Vzz_1e21_V_per_m2": 13.7, "asymmetry": 0.89}}}, "ground_state": {"method": "r²SCAN", "program": "dft", "energy_above_hull_meV_per_atom": 52, "magnetic_order": "none"}, "notes_on_the_results": {"notes": ["At Ru, Rh and Sn, a coarser mesh of k-points may change the gradient by up to a quarter, or by 0.04 × 10²¹ V/m² where it is small.", "Where the asymmetry is near 1, Vzz's sign and axis say little."]}, "run_times": {"this_property": ["r²SCAN single point with electric field gradients (9 atoms, 3,025 k-points): 16 s on 16 vCPUs (AMD EPYC).", "r²SCAN single point with electric field gradients (9 atoms, 1,539 k-points): 37 s on 4 vCPUs (AMD EPYC).", "Together these used 6.7 vCPU-minutes."]}}